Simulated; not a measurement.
{"material": "amorphous La₀.₆Be₀.₄O₁.₃ on GaN", "family": "amorphous insulators on GaN and silicon carbide", "design": {"channel": "GaN", "host": "La", "guest": "Be", "share": 0.4, "nitrogen": 0}, "what": "one cell of amorphous La₀.₆Be₀.₄O₁.₃", "formula": "Be19La28O61", "method": "Quenched from the melt with the learned potential PET-MAD, which also gave the vibrations, and relaxed with its cell in r²SCAN (our DFT code). The gap with vibrations is from one snapshot, so its difference from the gap at rest is noisy. A gap is at Γ. It passes over one filled level for every 20 anions, and up to as many empty ones that are spread over fewer than ten atoms. The optical permittivity is from r²SCAN in VASP.", "check_against_measurements": {"summary": "Barriers for holes were compared with 18 photoemission values from three groups, mostly of simple oxides on GaN. A change of insulator within one group's values was 0.63 eV off, against 1.03 eV for predicting no change, but among the metal oxides alone it was hardly better than predicting no change. Barriers for electrons failed the same check (1.6 eV off, no better than no change), and oxynitrides, the interface's own dipole and the other properties are unchecked.", "properties": {"barrier for holes": {"bar": "missed, with an error in a change of 0.63 eV, where 0.5 was allowed and predicting no change gives 1.03", "least_change_taken_as_resolved": "0.65 eV"}}, "failed": {"barrier for electrons": "an error in a change of 1.63 eV, against a bar of 0.50 and 1.60 for predicting no change"}}, "known_limit": "Against 12 measured cases on GaN and SiC, ten of this method's conduction edges were within about 0.8 eV, as often high as low. MgO's was about 3 eV too low, and that of an oxide of Al and Ti 1.5 eV too high. So a change in the barrier for electrons between insulators was no better than predicting none.", "caveats": ["By our own rule, a cell is partly crystallised if its cations' strongest Bragg peak is over half a perfect crystal's. Glassy ones have 0.15 to 0.4 of it, and some lie between.", "The hybrid's gaps of these glasses can miss those of real films by about 2 eV either way. Silica's is 9.9 eV against a measured 8.9 (Afanas'ev and Stesmans, 2000), and MgO's barriers on GaN are 2.3 eV for holes and 0.1 for electrons, against a measured 1.2 and 2.8 (Supardan and colleagues, 2019)."], "quench_ps": 14.1, "partly_crystallised": false, "density_g_cm3": 5.508, "optical_permittivity_zz": 3.862, "gap_ev": {"r2scan": 4.276, "hse06": 5.326, "dielectric_dependent_pbe0": 6.15, "dielectric_dependent_pbe0_with_vibrations": 5.632}, "cations": {"Be": {"anions_around": 3.211, "median_bond_angstrom": 1.55}, "La": {"anions_around": 7.286, "median_bond_angstrom": 2.52}}, "largest_force_left_ev_angstrom": 0.026, "structure_from_learned_potential": {"lattice_angstrom": [[11.52, 0.0, 0.0], [0.0, 11.52, 0.0], [0.0, 0.0, 11.52]], "sites_fractional": [["La", 0.0853, 0.8314, 0.2919], ["O", 0.3514, 0.247, 0.2879], ["O", 0.6847, 0.1344, 0.7459], ["La", 0.3212, 0.7107, 0.0523], ["Be", 0.3325, 0.2725, 0.6426], ["La", 0.6065, 0.847, 0.1717], ["O", 0.9734, 0.4973, 0.0332], ["La", 0.6101, 0.5248, 0.1409], ["Be", 0.4759, 0.2553, 0.3357], ["O", 0.1827, 0.2577, 0.449], ["Be", 0.5736, 0.45, 0.3839], ["O", 0.0821, 0.0805, 0.7895], ["La", 0.7545, 0.9514, 0.469], ["Be", 0.3725, 0.4547, 0.1163], ["Be", 0.5836, 0.76, 0.4876], ["Be", 0.0586, 0.6487, 0.5009], ["La", 0.9039, 0.449, 0.8298], ["La", 0.0972, 0.914, 0.5834], ["Be", 0.894, 0.3298, 0.2159], ["O", 0.5695, 0.3465, 0.2978], ["O", 0.7313, 0.9845, 0.2503], ["O", 0.0042, 0.7641, 0.4679], ["O", 0.1915, 0.8431, 0.7494], ["La", 0.0773, 0.3061, 0.0164], ["O", 0.3396, 0.4069, 0.6397], ["O", 0.4017, 0.8457, 0.1884], ["Be", 0.391, 0.4332, 0.5185], ["O", 0.1362, 0.6311, 0.6093], ["O", 0.2497, 0.42, 0.0733], ["O", 0.4661, 0.2141, 0.8893], ["O", 0.0517, 0.1076, 0.5504], ["O", 0.1456, 0.0412, 0.2935], ["O", 0.9422, 0.3565, 0.6344], ["O", 0.9209, 0.9073, 0.8958], ["La", 0.9026, 0.147, 0.6922], ["O", 0.9043, 0.6573, 0.8179], ["La", 0.1569, 0.9541, 0.925], ["O", 0.1221, 0.7591, 0.9916], ["O", 0.0285, 0.3276, 0.2279], ["Be", 0.8511, 0.4696, 0.0787], ["O", 0.5314, 0.6691, 0.9955], ["La", 0.0982, 0.5214, 0.2307], ["O", 0.2145, 0.683, 0.2371], ["La", 0.8, 0.8199, 0.7622], ["La", 0.9977, 0.1643, 0.3663], ["La", 0.6418, 0.3138, 0.8852], ["O", 0.7764, 0.4847, 0.5087], ["La", 0.8212, 0.614, 0.361], ["O", 0.5256, 0.4861, 0.8189], ["Be", 0.8234, 0.4035, 0.5984], ["O", 0.0669, 0.1089, 0.0743], ["O", 0.925, 0.9117, 0.1414], ["Be", 0.3857, 0.9508, 0.0867], ["O", 0.6062, 0.5722, 0.3458], ["O", 0.5283, 0.1417, 0.3876], ["La", 0.3679, 0.2065, 0.064], ["O", 0.2263, 0.2218, 0.9049], ["O", 0.3441, 0.6273, 0.8516], ["O", 0.9698, 0.6746, 0.2239], ["O", 0.0308, 0.5383, 0.4267], ["O", 0.67, 0.8594, 0.9415], ["O", 0.495, 0.0409, 0.1054], ["Be", 0.5924, 0.7558, 0.9148], ["O", 0.4781, 0.6908, 0.5443], ["O", 0.2087, 0.2326, 0.6735], ["O", 0.8825, 0.943, 0.6343], ["La", 0.3797, 0.6821, 0.3544], ["O", 0.9224, 0.9665, 0.3628], ["Be", 0.1809, 0.1587, 0.5522], ["La", 0.3329, 0.4137, 0.8519], ["La", 0.1281, 0.4249, 0.5781], ["La", 0.6203, 0.5607, 0.6343], ["O", 0.9138, 0.2543, 0.896], ["O", 0.3063, 0.4464, 0.4151], ["Be", 0.171, 0.1786, 0.7896], ["La", 0.656, 0.1698, 0.2062], ["O", 0.5639, 0.8395, 0.3832], ["Be", 0.8615, 0.9557, 0.2459], ["O", 0.8263, 0.4457, 0.2092], ["Be", 0.4919, 0.6107, 0.8662], ["O", 0.4725, 0.3845, 0.0556], ["O", 0.5237, 0.4222, 0.508], ["O", 0.2598, 0.8418, 0.4236], ["Be", 0.3839, 0.0653, 0.6256], ["La", 0.6189, 0.2294, 0.5696], ["O", 0.4086, 0.5654, 0.1789], ["Be", 0.1532, 0.0625, 0.1634], ["O", 0.704, 0.7508, 0.5504], ["O", 0.3743, 0.8982, 0.9541], ["La", 0.8735, 0.0691, 0.0062], ["O", 0.7528, 0.4584, 0.9894], ["O", 0.8482, 0.2049, 0.2075], ["O", 0.5661, 0.7148, 0.7883], ["O", 0.121, 0.4534, 0.8107], ["La", 0.1181, 0.6586, 0.8093], ["O", 0.7314, 0.3849, 0.7015], ["O", 0.7918, 0.1487, 0.5027], ["O", 0.2742, 0.0502, 0.5474], ["La", 0.3489, 0.0103, 0.3532], ["La", 0.5466, 0.0301, 0.8729], ["Be", 0.2764, 0.3171, 0.3756], ["O", 0.4311, 0.1909, 0.6276], ["O", 0.6877, 0.1515, 0.0068], ["O", 0.7362, 0.6939, 0.1666], ["La", 0.3845, 0.7882, 0.7001], ["O", 0.4524, 0.971, 0.69], ["O", 0.2681, 0.0223, 0.111], ["La", 0.905, 0.7352, 0.0428]]}, "structure_after_r2scan": {"lattice_angstrom": [[11.43, 0.368, -0.021], [0.368, 11.933, 0.029], [-0.021, 0.029, 11.144]], "sites_fractional": [["La", 0.0836, 0.8144, 0.26], ["O", 0.3621, 0.2081, 0.3054], ["O", 0.708, 0.1278, 0.7758], ["La", 0.3254, 0.6957, 0.0675], ["Be", 0.332, 0.2577, 0.6284], ["La", 0.5906, 0.8597, 0.1604], ["O", 0.9955, 0.4751, 0.02], ["La", 0.6373, 0.5437, 0.1591], ["Be", 0.4667, 0.2042, 0.4058], ["O", 0.1751, 0.2278, 0.4548], ["Be", 0.5646, 0.4386, 0.4127], ["O", 0.0814, 0.1285, 0.8369], ["La", 0.7345, 0.9623, 0.4479], ["Be", 0.4137, 0.4531, 0.1492], ["Be", 0.5693, 0.7846, 0.4793], ["Be", 0.0725, 0.6327, 0.4803], ["La", 0.912, 0.4742, 0.8131], ["La", 0.0889, 0.8937, 0.5485], ["Be", 0.8989, 0.3391, 0.2332], ["O", 0.5536, 0.3107, 0.4015], ["O", 0.7338, 0.9944, 0.2145], ["O", 0.0001, 0.7409, 0.4503], ["O", 0.1797, 0.8486, 0.7331], ["La", 0.0493, 0.2681, 0.0061], ["O", 0.3325, 0.3838, 0.6361], ["O", 0.369, 0.8653, 0.1527], ["Be", 0.3701, 0.4213, 0.5093], ["O", 0.1771, 0.6202, 0.5669], ["O", 0.2982, 0.4342, 0.0806], ["O", 0.4736, 0.2515, 0.8744], ["O", 0.0591, 0.085, 0.5622], ["O", 0.1472, 0.0197, 0.2841], ["O", 0.9307, 0.3386, 0.63], ["O", 0.9204, 0.9432, 0.8595], ["La", 0.9096, 0.1338, 0.7029], ["O", 0.9282, 0.6751, 0.8188], ["La", 0.1284, 0.947, 0.916], ["O", 0.127, 0.7564, 0.9911], ["O", 0.035, 0.312, 0.2284], ["Be", 0.8712, 0.474, 0.0701], ["O", 0.5358, 0.6894, 0.005], ["La", 0.105, 0.4988, 0.2153], ["O", 0.2137, 0.6561, 0.2419], ["La", 0.8012, 0.8232, 0.7401], ["La", 0.9922, 0.1462, 0.3629], ["La", 0.6604, 0.3303, 0.9008], ["O", 0.8163, 0.5393, 0.6014], ["La", 0.8361, 0.6226, 0.3841], ["O", 0.5314, 0.5012, 0.835], ["Be", 0.8144, 0.4091, 0.6083], ["O", 0.0192, 0.094, 0.0964], ["O", 0.9209, 0.889, 0.1212], ["Be", 0.3629, 0.9683, 0.0525], ["O", 0.6602, 0.5175, 0.3783], ["O", 0.5544, 0.0936, 0.3952], ["La", 0.3693, 0.2242, 0.0784], ["O", 0.2343, 0.2626, 0.9128], ["O", 0.3468, 0.6413, 0.8541], ["O", 0.9742, 0.6586, 0.2079], ["O", 0.0281, 0.5244, 0.4204], ["O", 0.6751, 0.864, 0.9389], ["O", 0.4748, 0.0439, 0.085], ["Be", 0.5973, 0.7653, 0.9144], ["O", 0.4708, 0.7308, 0.5506], ["O", 0.2318, 0.1971, 0.6799], ["O", 0.8768, 0.933, 0.612], ["La", 0.3411, 0.6495, 0.4069], ["O", 0.9203, 0.9532, 0.3494], ["Be", 0.1876, 0.1294, 0.5594], ["La", 0.3405, 0.4227, 0.8479], ["La", 0.1163, 0.4044, 0.5674], ["La", 0.6098, 0.5769, 0.6327], ["O", 0.877, 0.2762, 0.9008], ["O", 0.2807, 0.4099, 0.405], ["Be", 0.1894, 0.1919, 0.808], ["La", 0.6426, 0.1974, 0.2332], ["O", 0.5413, 0.8527, 0.3644], ["Be", 0.8596, 0.9427, 0.229], ["O", 0.8465, 0.4572, 0.2035], ["Be", 0.4925, 0.626, 0.8696], ["O", 0.5223, 0.367, 0.1225], ["O", 0.4719, 0.4961, 0.5008], ["O", 0.2416, 0.8283, 0.4089], ["Be", 0.4016, 0.0692, 0.5929], ["La", 0.6275, 0.2117, 0.5933], ["O", 0.438, 0.5664, 0.2096], ["Be", 0.1382, 0.0582, 0.1549], ["O", 0.6968, 0.7707, 0.5312], ["O", 0.3674, 0.9256, 0.9107], ["La", 0.8363, 0.0553, 0.0056], ["O", 0.7693, 0.5054, 0.9834], ["O", 0.8298, 0.2368, 0.2534], ["O", 0.567, 0.7223, 0.7888], ["O", 0.1149, 0.4696, 0.7754], ["La", 0.1405, 0.6632, 0.7883], ["O", 0.6999, 0.3751, 0.6727], ["O", 0.7932, 0.1402, 0.5075], ["O", 0.2893, 0.0196, 0.547], ["La", 0.351, 0.9818, 0.339], ["La", 0.546, 0.0569, 0.8784], ["Be", 0.2688, 0.2808, 0.3784], ["O", 0.4197, 0.1931, 0.5485], ["O", 0.6676, 0.1695, 0.0237], ["O", 0.73, 0.7099, 0.195], ["La", 0.3896, 0.8432, 0.7145], ["O", 0.4925, 0.0082, 0.6748], ["O", 0.2444, 0.0532, 0.0719], ["La", 0.8936, 0.7202, 0.036]]}, "run_times": ["r²SCAN and HSE06 on the channel's crystal in our DFT code (4 atoms): 11 s on 16 vCPUs (Intel Xeon).", "melt, quench and vibrations of the glass with PET-MAD, 6 runs (108 atoms): 2,262 to 2,686 s each on 4 vCPUs (AMD EPYC).", "r²SCAN relaxation of the glass in our DFT code, 6 runs (108 atoms): 210 to 685 s each on 16 vCPUs (AMD EPYC, Intel Xeon).", "levels of the glass in our DFT code, once with HSE06 and twice with dielectric-dependent PBE0, 6 runs (108 atoms): 259 to 440 s each on 16 vCPUs (AMD EPYC, Intel Xeon).", "melt and quench of the insulator on the channel with PET-MAD, 10 runs (292 atoms): 584 to 3,236 s each on 16 vCPUs (AMD EPYC, Intel Xeon).", "r²SCAN relaxation of the stack in our DFT code, 10 runs (382 atoms): 507 to 2,260 s each on 16 vCPUs (Intel Xeon)."]}